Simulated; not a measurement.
{"formula": "Sr2Co3", "space_group": "P-3m1", "property": "relaxed structure and formation energy", "method": {"name": "r²SCAN+rVV10", "program": "dft", "known_error": "On layered crystals in our tests, it missed measured formation enthalpies by 0.08 eV per atom and volumes by 1.9% on average. Its competing phases and elements may have used any of our builds. Put on one zero, their energies agreed within 0.13 meV per atom in nine of ten, but about one magnetic run in fifty ended in another state."}, "notes": ["A learned potential took the relaxation's first steps, and DFT finished it. No distortion of lower symmetry was looked for, except any that an order of spins or orbitals brings, so the crystal may be unstable against one.", "The hull is built from a list of measured and predicted phases of these elements, in the same method. Most of those were relaxed by a learned potential and then loosely by DFT, which in a few left the potential's cell as it was.", "In our tests the cohesive energies of 22 transition metals missed by 0.4 eV per atom on average, and a compound carries its elements' errors in proportion.", "The states at the Fermi level are averaged over about 0.1 eV.", "A label such as Co1 counts that element's sites, in the structure's order.", "Our list of phases has no other structure of this formula, so none was compared.", "r²SCAN puts the magnetic metals Cr, Fe and Co too low in energy beside many of their compounds, so one that has been made can seem unstable, most of all where that element is among its competing phases. In our tests, the formation energies of CoSb, Co₂P, Zr₂Co, HfCo₂, FeGe, FeSi and Cr₃Si lay about 0.1 to 0.2 eV per atom above measured ones, but those of Pt's alloys with Cr or Fe (CrPt₃, FePt, FePt₃ and Fe₃Pt) lay about as far below.", "r²SCAN+rVV10 can give a metal moments that are too large, or that the real one lacks, and can choose the wrong order."], "caution": "Some of these results are doubtful; see the notes after them.", "values": {"formation_energy_eV_per_atom": 0.106, "energy_above_hull_meV_per_atom": 106, "cohesive_energy_eV_per_atom": 3.67, "band_gap_eV": 0.0, "states_at_fermi_level_per_eV_per_atom": 0.6, "unenhanced_sommerfeld_coefficient_mJ_per_K2_per_mol_of_atoms": 1.41, "density_g_per_cm3": 4.59, "volume_Å3_per_atom": 25.45, "magnetic_order": "antiferromagnetic", "kind_of_order_is_decided_in_this_method": false, "net_moment_μB_per_formula_unit": 0.0, "dimensions_of_bonding": 2, "is_polar": false, "nearest_neighbours_Å": {"Co–Co": 2.36, "Sr–Co": 2.87}, "neighbours": {"Sr": "7 Co (1 at 2.87, 3 at 3.24 and 3 at 3.46 Å)", "Co1": "6 Co at 2.36 Å and 6 Sr at 3.46 Å [distorted icosahedron]", "Co2": "6 Co (3 at 2.36 and 3 at 2.43 Å) and 4 Sr (1 at 2.87 and 3 at 3.24 Å)"}, "lowest_mixture_of_other_formulas": [{"formula": "Co", "share_of_atoms": 0.6}, {"formula": "Sr", "share_of_atoms": 0.4}], "energy_above_that_mixture_meV_per_atom": 106}, "structure": {"cell": {"a": 4.055, "c": 8.934}, "sites": [["Sr", "2d", "1/3", "2/3", 0.2858], ["Co", "1a", 0, 0, 0], ["Co", "2d", "1/3", "2/3", 0.9642]], "relaxed_in": "r²SCAN+rVV10", "before_relaxation": {"source": "a calculated one from the Open Quantum Materials Database", "space_group": "P-3m1", "cell": {"a": 4.066, "c": 8.769}, "sites": [["Sr", "2d", "1/3", "2/3", 0.2865], ["Co", "1a", 0, 0, 0], ["Co", "2d", "1/3", "2/3", 0.9593]]}}, "notes_on_the_results": {"notes": ["The strongest bonds, judged by their lengths, form layers, and the shortest contact between those is Sr–Sr at 4.49 Å.", "The formation energy is relative to fcc Sr (ferromagnetic in r²SCAN+rVV10, unlike the real metal; the moments lower that metal by about 8 meV per Sr atom) and ferromagnetic fcc Co (lower in r²SCAN+rVV10 than its usual form).", "The magnetic order is undecided, since the lowest states are too close to rank with confidence.", "The Sr–Sr contact of 4.49 Å isn't counted as a bond, but is at most 5% longer than the bonds in Sr metal, so the crystal's bonding may well be three-dimensional after all."]}, "run_times": {"relaxation_and_ground_state": ["The learned potential PET-OMat, first guess at the structure, which DFT may not use (5 atoms): 11 s on 4 vCPUs (AMD EPYC).", "r²SCAN+rVV10 single point, 7 runs (5 atoms): from 8 s (450 k-points, light settings) to 23 s (450 k-points, spin-polarised, light settings) on 4 vCPUs (AMD EPYC), summing to 1.7 min.", "r²SCAN+rVV10 single point, 8 runs (spin-polarised, light settings): from 6 s (10 atoms, 225 k-points) to 45 s (20 atoms, 144 k-points) on 16 vCPUs (AMD EPYC), summing to 2.5 min.", "r²SCAN+rVV10 relaxation, 5 runs (spin-polarised): from 17 s (10 atoms, 441 k-points, 5 steps) to 68 s (10 atoms, 360 k-points, 5 steps) on 16 vCPUs (AMD EPYC), summing to 2.9 min.", "r²SCAN+rVV10 single point with band energies (10 atoms, 441 k-points, bands at 115 k-points, spin-polarised): 29 s on 16 vCPUs (AMD EPYC).", "Together these used 1.7 vCPU-hours."]}}